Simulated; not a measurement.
{"formula": "BaZn2As2", "space_group": "Pnma", "property": "band gap", "method": {"name": "HSE06, without phonons or spin–orbit coupling, but for the values that name the coupling", "program": "dft"}, "notes": ["In our tests on 16 gaps under 4 eV, HSE06 with the coupling was 0.2 eV narrower than measured on average, and it can be 1 eV narrower in an ionic crystal."], "caution": "The crystal's structure or ground state is in some doubt; see the notes after the results.", "structure": {"cell": {"a": 10.032, "b": 4.246, "c": 10.874}, "sites": [["Ba", "4c", 0.247, 0.25, 0.3262], ["Zn", "4c", 0.048, 0.25, 0.6172], ["Zn", "4c", 0.099, 0.25, 0.0505], ["As", "4c", 0.3504, 0.25, 0.0399], ["As", "4c", 0.4788, 0.25, 0.6595]], "relaxed_in": "r²SCAN", "starting_structure": "a measured one from the Crystallography Open Database"}, "values": {"band_gap_eV": 0.78, "gap_type": "direct", "valence_top_at": "Γ", "conduction_bottom_at": "Γ", "least_direct_gap_eV": 0.78, "band_gap_with_spin_orbit_eV": 0.72}, "measured": ["Measured on BaZn2As2 (tetragonal ThCr2Si2-type (beta), I4/mmm): band gap 0.23 eV (ceramic, four-probe dc conductivity)."], "ground_state": {"method": "r²SCAN", "program": "dft", "energy_above_hull_meV_per_atom": 0, "band_gap_eV": 0.54, "magnetic_order": "none"}, "notes_on_the_results": {"notes": ["The gap with spin–orbit coupling is HSE06's, less the 0.06 eV that the coupling takes from the gap in r²SCAN on this structure.", "The remaining notes are on the crystal's structure and ground state.", "Learned potentials relaxed some other structures of this formula and put them higher, and DFT didn't calculate them, so one may still be lower."], "on_the_method": {"known_error": "In our tests on 27 semiconductors to which it gave under 1 eV, HSE06 missed the measured gap by 0.2 eV on average."}}, "run_times": {"this_property": ["HSE06 single point (20 atoms, 32 k-points): 18 s on 32 vCPUs (AMD EPYC).", "r²SCAN+SOC single point with band energies (20 atoms, 32 k-points, with a search for the band edges over many further k-points): 37 s on 16 vCPUs (AMD EPYC).", "Together these used 19 vCPU-minutes.", "Of these, the runs added for a study of the band edges with spin–orbit coupling (methods run: r²SCAN+SOC) used 9.9 vCPU-minutes.", "A calculation may also rest on runs that weren't added for it."]}}